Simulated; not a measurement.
{"formula": "NdPdGe2", "space_group": "Cmcm", "property": "electric field gradients and quadrupole couplings", "method": {"name": "r²SCAN", "program": "our DFT code", "known_error": "In our tests on 74 crystals, 83 quadrupole couplings of various elements lay typically 10% from the measured ones, and within 25% four times in five, though small ones can be far off."}, "notes": ["The gradients are for atoms at rest. Vzz is the tensor's principal value of largest size. A coupling is the size of eQVzz/h, for the isotope's tabulated quadrupole moment Q (Stone, IAEA, INDC(NDS)-0833, 2021). A site's number counts its element's sites in the structure's order.", "The gradient at Pd is what is left of large parts that cancel. In our repeats of gradients over 0.3 × 10²¹ V/m² that passed our other checks, our DFT code's and VASP's sizes differed by over a quarter at 3 of 36 sites of Pd and 12 of 55 of Pt.", "In our tests on five metals of lanthanides with 4f in the core, each relaxed in both codes, our DFT code's and VASP's gradients at atoms other than the lanthanide and Pt differed by up to a quarter, and small ones and their asymmetries by more.", "Any hyperfine field from the 4f moments of Nd is left out.", "The remaining notes are on the crystal's structure and ground state.", "Nd is calculated as trivalent, with its 4f electrons held in the core, so their moment and levels are left out. Its PAW file is pslibrary's, regenerated with an added f projector that was set by agreement with VASP."], "caution": "Some of these results are doubtful; see the notes after them.", "values": {"sites": {"Nd": {"Vzz_1e21_V_per_m2": null}, "Pd": {"Vzz_1e21_V_per_m2": -1.52, "asymmetry": 0.39, "isotope": "105Pd", "quadrupole_coupling_size_MHz": 24.2, "highest_NQR_line_MHz": 7.06}, "Ge1": {"Vzz_1e21_V_per_m2": 9.2, "asymmetry": 0.45, "Vzz_axis": "along c", "isotope": "73Ge", "quadrupole_coupling_size_MHz": 43.6, "highest_NQR_line_MHz": 7.15}, "Ge2": {"Vzz_1e21_V_per_m2": -9.75, "asymmetry": 0.05, "Vzz_axis": "along b", "isotope": "73Ge", "quadrupole_coupling_size_MHz": 46.2, "highest_NQR_line_MHz": 7.7}}}, "structure": {"cell": {"a": 4.3, "b": 17.311, "c": 4.395}, "sites": [["Nd", "4c", 0, 0.1073, 0.25], ["Pd", "4c", 0, 0.3236, 0.25], ["Ge", "4c", 0, 0.4644, 0.25], ["Ge", "4c", 0, 0.7481, 0.25]], "relaxed_in": "r²SCAN", "starting_structure": "a calculated one from the Materials Project"}, "ground_state": {"method": "r²SCAN", "program": "our DFT code", "energy_above_hull_meV_per_atom": 6, "magnetic_order_without_4f_moments": "none"}, "notes_on_the_results": {"notes": ["In 10²¹ V/m², Vzz comes out as +3.67 (asymmetry 0.38) at Nd. That isn't given as a value, since the 4f electrons are frozen as a round shell, which leaves out their own gradient.", "By Löwdin's projections, Ge1's p orbital along the axis of Vzz holds 0.83 electrons, and the two across it 1.06 each on average; Ge2's p orbital along the axis of Vzz holds 1.10 electrons, and the two across it 0.88 each on average. These counts move charge from anions to cations, so they compare only between sites with like neighbours, and to about 0.03 electron. In our tests such counts followed large changes of a gradient, but not always those of about 10%.", "At Pd, a coarser mesh of k-points may change the gradient by up to a quarter, or by 0.04 × 10²¹ V/m² where it is small."]}, "run_times": {"this_property": ["Our DFT code, r²SCAN single point with electric field gradients, 2 runs (8 atoms): 16 s (1,200 k-points) and 25 s (2,560 k-points) on 16 vCPUs (AMD EPYC).", "Our DFT code, r²SCAN single point (8 atoms, 540 k-points): 53 s on 4 vCPUs (AMD EPYC).", "Together these used 14 vCPU-minutes."]}}